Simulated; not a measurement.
{"formula": "Ga4NbO8", "space_group": "C2/m", "property": "lattice thermal conductivity", "of": {"temperature_K": 300}, "method": {"name": "harmonic phonons by finite displacements in r²SCAN", "program": "Our DFT code for the forces and phonopy 4.13 for the interpolation, with our own scripts for the force constants and sums", "known_error": "In our tests of r²SCAN, 11 of 136 crystals with a measured structure had an imaginary mode, and in 7 crystals whose lowest mode was at 20i to 73i cm⁻¹, VASP's lay within 9 cm⁻¹ of it."}, "notes": ["Its magnetic state has less symmetry than its space group, as has any distortion that comes with it, which can split modes, and where it makes two kinds of one named point, the softer is listed.", "Wavevectors q are in the reciprocal axes of the conventional cell.", "The remaining notes are on the crystal's structure and ground state.", "r²SCAN can choose the wrong magnetic order, or give one to a crystal that really has none."], "caution": "Some of these results are doubtful; see the notes after them.", "values": {"conductivity_W_per_m_K": null}, "structure": {"cell": {"a": 12.413, "b": 3.01, "c": 9.788, "beta": 125.24}, "sites": [["Ga", "4i", 0.2364, 0, 0.6282], ["Ga", "4i", 0.4603, 0, 0.2903], ["Nb", "2a", 0, 0, 0], ["O", "4i", 0.1057, 0, 0.6777], ["O", "4i", 0.1705, 0, 0.2242], ["O", "4i", 0.3551, 0, 0.5445], ["O", "4i", 0.4372, 0, 0.0889]], "relaxed_in": "r²SCAN", "starting_structure": "a calculated one, made by putting other elements into a structure from the Materials Project or the Crystallography Open Database and relaxing it with the learned potential PET-OMat"}, "ground_state": {"method": "r²SCAN", "program": "our DFT code", "energy_above_hull_meV_per_atom": 32, "magnetic_order": "antiferromagnetic"}, "notes_on_the_results": {"notes": ["No conductivity was calculated, since the Boltzmann equation needs every phonon to be real.", "There are imaginary modes at 4 of the 12 wavevectors that were calculated. The lowest calculated mode is 309i cm⁻¹ at q = (1/2, 1/2, 1/2). It has 77% of its kinetic energy on Nb and 18% on O. Nb moves furthest. So the crystal, as calculated, would distort at 0 K.", "The remaining notes are on the crystal's structure and ground state.", "In r²SCAN, a gap as narrow as this crystal's is often half the real one, or less."]}, "run_times": {"this_property": ["Our DFT code, r²SCAN single point, 270 runs (spin-polarised): from 44 s (26 atoms, 192 k-points) to 11 min (52 atoms, 96 k-points) on 16 vCPUs, summing to 12 h.", "Our DFT code, PBEsol+U single point, 3 runs (26 atoms, spin-polarised): from 8 s (40 k-points) to 24 s (140 k-points) on 16 vCPUs (AMD EPYC), summing to 44 s.", "Our DFT code, PBEsol+U search for the lowest filling of the orbitals (26 atoms, 12 k-points, spin-polarised, light settings): 69 s on 4 vCPUs (AMD EPYC).", "Our DFT code, PBEsol+U relaxation, 2 runs (26 atoms, spin-polarised): 19 s (40 k-points, 6 steps) and 19 s (75 k-points, 2 steps) on 16 vCPUs (AMD EPYC).", "Our DFT code, PBEsol+U single point with band energies, 2 runs (26 atoms, 140 k-points, spin-polarised): 26 s (bands at 29 k-points) and 59 s (bands at 260 k-points) on 16 vCPUs (AMD EPYC).", "Our DFT code, PBEsol+U DFPT permittivity and Born charges with their ground state (26 atoms, 60 k-points, 96-point k-mesh for the field's response in a reduced basis, spin-polarised): 4.1 min on one H100 GPU.", "phonopy, phonon spectrum and thermal properties from given force constants (13 atoms): 8 s on 4 vCPUs (AMD EPYC).", "phonopy, phonon density of states from given force constants (13 atoms): 4 s on 4 vCPUs (AMD EPYC).", "Together these used 195 vCPU-hours and 4.1 min of an H100."]}}